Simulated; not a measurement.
{"formula": "ZnGa2O4", "space_group": "Fd-3m", "property": "large polarons", "method": {"name": "r²SCAN, by Fröhlich's model and Feynman's solution of it, from the band masses, the Born charges and the vibrations at Γ", "program": "dft", "known_error": "In our tests on six simple semiconductors and halides, the electrons' coupling lay within 20% of the value that follows from measurements in five (listed by Devreese, arXiv:cond-mat/0004497) and was half of it in CuCl (whose measured phonon we took from memory), and holes, edges of d or f bands and compounds of Pb, Bi or Po weren't tested."}, "notes": ["Masses are in electron masses, at the polar phonons' energy from each band edge, and α is the Fröhlich coupling. The model leaves out short-range forces, which can trap a carrier whatever its α.", "Here k is in the reciprocal vectors of the cell that is given.", "The remaining notes are on the crystal's structure and ground state.", "The gap in r²SCAN is typically 20 to 30% too narrow, by our tests."], "caution": "The crystal's structure or ground state is in some doubt; see the notes after the results.", "values": {"electron_frohlich_coupling": 1.14, "electron_polaron_binding_meV": 89, "electron_polaron_mass_m_e": 0.34, "hole_frohlich_coupling": 3.39, "hole_polaron_binding_meV": 276, "hole_polaron_mass_m_e": null, "mean_longitudinal_polar_phonon_meV": 78}, "structure": {"origin_choice": 2, "cell": {"a": 8.328}, "sites": [["Zn", "8a", 0.125, 0.125, 0.125], ["Ga", "16d", 0.5, 0.5, 0.5], ["O", "32e", 0.2616, 0.2616, 0.2616]], "relaxed_in": "r²SCAN", "starting_structure": "a calculated one from the Materials Project"}, "ground_state": {"method": "r²SCAN", "program": "dft", "energy_above_hull_meV_per_atom": 0, "magnetic_order": "none"}, "notes_on_the_results": {"notes": ["ε∞ is 3.85 and ε₀ is 10.5, and 1/ε∞ − 1/ε₀, as a mean over directions, is 0.165. The longitudinal polar modes that screen most lie between 65 and 83 meV.", "Electrons, at Γ: the conductivity mass is 0.27, and α uses ⟨√m⟩² = 0.27. Summed over the polar modes, α is 1.14, and with a mean phonon of 78 meV the length √(ħ/2mω) is 13.5 Å. The polaron is bound by 89.5 meV, and its mass is 0.34.", "Holes, at a point near k = (0.56, 0.56, 0): the conductivity mass is 2.3, and α uses ⟨√m⟩² = 2.4. Summed over the polar modes, α is 3.39, and with a mean phonon of 78 meV the length √(ħ/2mω) is 4.5 Å. The polaron is bound by 276 meV, and its mass is 6.4. With the band's anisotropy, the coupling adds to the polaron's mass, to first order, as α = 4.57 would in a round band. By direction and band, the masses run from about 0.78 to 7.7 or more, so one mass stands for them only roughly. So heavy a carrier, with so short a length, may really be a small polaron, which this model doesn't describe. The band is no ellipsoid, and by a rough estimate its warping could change the polaron's mass by over a fifth. So the polaron's mass counts as no value.", "Each band within 0.12 eV of an edge is calculated out to 0.4 Å⁻¹ from it, and interpolated smoothly between the calculated directions. The conductivity mass is from the carriers' mean squared speed in those bands, by Boltzmann's weights. Their kT is set to two fifths of the phonons' energy, so that a parabolic band's current would be carried at that energy.", "For the coupling and the range of masses, a band is taken as a parabola in each direction, which understates α and the polaron's mass where it flattens further out. Where it doesn't reach the phonons' energy, the parabola is fitted where it comes nearest to that, and is rough. In the coupling, a split-off band counts by its Boltzmann factor at 300 K, or is left out if it's over 0.04 eV away and flat in some direction. A polaron's mass is the conductivity mass times the factor that Feynman's whole solution gives for the ellipsoid that best fits its band.", "The remaining notes are on the crystal's structure and ground state.", "Learned potentials relaxed some other structures of this formula and put them higher, and DFT didn't calculate them, so one may still be lower."]}, "run_times": {"this_property": ["r²SCAN DFPT Γ-point phonons, permittivity and Born charges with their ground state (14 atoms, 4×4×4 k-mesh, 6×6×6 k-mesh for the field's response in a reduced basis): 4.8 min on 16 vCPUs (Intel Xeon).", "r²SCAN single point with band energies, 4 runs (14 atoms, 4×4×4 k-mesh): from 3 s (bands at 1 k-point) to 48 s (bands at 169 k-points) on 4 vCPUs, summing to 96 s.", "Together these used 84 vCPU-minutes."]}}